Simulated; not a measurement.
{"material": "NbIr₃ on InGaAs₂(001)", "family": "metallic compounds on III–V and II–VI semiconductors", "design": {"semiconductor": "InGaAs2", "face": "(001)", "contact": "NbIr3"}, "name": "NbIr₃ on InGaAs₂(001)", "semiconductor": "InGaAs2", "semiconductor_face": "(001)", "contact": "NbIr3", "contact_structure": "relaxed from COD 1538111", "contact_space_group": "Pm-3m", "spin": "none, so any magnetic order is left out", "terminating_element": null, "segregated_element": null, "method": "Periodic cells of alternating semiconductor and contact, each with two interfaces and its own orientation of the contact, which takes the strain. The learned potential PET-MAD chose each cell's endings and arrangement. Our DFT code then relaxed all but the semiconductor's middle in r²SCAN (PAW, 480 eV). A barrier joins r²SCAN's Fermi level to the bulk's HSE06 band edges through the electrostatic potential in that middle, with spin–orbit coupling in the valence edge. It and the interface energy are means of the cell's two interfaces. The interface energy is against the bulk semiconductor and the strained contact, whose strain energy is the learned potential's, at the chemical potentials given, and against the pure element for any added atoms. A relaxation has settled once its forces are under 0.12 eV/Å and the next step promises under 0.03 eV, or once they are under 0.35 eV/Å and two steps have gained under 0.03 eV.", "check_against_measurements": {"summary": "This method failed its comparison with measurements on such contacts. Against 47 published barriers of cleanly laid contacts on III–V crystals, nearly all pure metals and two on an antimony-covered face, it was 0.30 eV off (root mean square), and 0.19 eV too low on average. The difference between two contacts on one crystal was 0.22 eV off, which is worse than the 0.17 eV of predicting none, though the difference between two semiconductors under one metal did beat that. These compounds, the ordered alloys and interface energies are unchecked. So these values are this method's, and aren't known to be a real contact's.", "properties": {}}, "notes": ["arsenic's chemical potential is against its layers as r²SCAN relaxed them, which lie much further apart than in grey arsenic", "every interface is clean and at 0 K; the search lets the outer 3 to 4 Å of each crystal mix, which for a reactive metal can take up most or all of the contact, as that may be only 11 Å thick", "the search is short and can miss the lowest arrangement, and the barriers have no image lowering or band bending", "the k-mesh is shifted to leave out the zone's centre, so states at a band's very edge aren't sampled; a negative barrier means that the Fermi level lies in the band, and its size is rough", "VASP supplied the band edges' small steps from the k-mesh to the true extrema, and the spin–orbit shift", "InGaAs₂ is an ordered crystal, which stands for the alloy with equal parts"], "caution": "Some of these results are doubtful; see the notes after them.", "electron_barrier_eV": 0.01, "hole_barrier_eV": 0.51, "hse06_band_gap_eV": 0.52, "interface_energy_J_per_m2": 1.32, "values_are": "means over the cells", "cells_without_a_result": 0, "barrier_standard_error_eV": 0.08, "barrier_standard_error_is": "from the 0.14 eV by which such a contact's cells usually scatter", "chemical_potentials_against_the_elements_eV": {"In": -0.53, "Ga": -0.53, "As": -0.26, "Nb": -1.35, "Ir": -0.45}, "cells": [{"contact_face": "(110)", "contact_strains_percent": [1.1, -4.7], "area_angstrom2": 103.5, "formula": "As59Ga30In25Ir70Nb21", "electron_barrier_eV": -0.03, "hole_barrier_eV": 0.55, "interface_energy_J_per_m2": 1.39, "rough_electron_barriers_at_the_semiconductors_upper_and_lower_faces_from_the_field_in_its_middle_eV": [-0.11, 0.05], "k_mesh": [4, 2, 1], "largest_force_eV_per_angstrom": 0.092, "relaxation_settled": true, "thickest_mixed_layer_angstrom": 0.2, "contact_atoms": 91, "contact_atoms_over_3.6_angstrom_from_the_semiconductors": 54, "structure_from_the_learned_potential": {"lattice_angstrom": [[4.154, 8.308, 0.0], [-8.308, 8.308, 0.0], [1.331, -0.481, 40.099]], "species": ["Ir", "Ir", "Ir", "Ir", "Ir", "Ir", "Ir", "Ir", "Ir", "Ir", "Nb", "Nb", "Nb", "Nb", "Nb", "Ir", "Ir", "Ir", "Ir", "Ir", "Ir", "Ir", "Ir", "Ir", "Ir", "Ir", "Ir", "Ir", "Ir", "Ir", "As", "As", "As", "As", "Ga", "Nb", "Ga", "As", "As", "Ga", "Ga", "Ga", "Ga", "As", "As", "As", "As", "As", "As", "In", "In", "In", "In", "In", "In", "As", "As", "As", "As", "As", "As", "Ga", "Ga", "Ga", "Ga", "Ga", "Ga", "As", "As", "As", "As", "As", "As", "In", "In", "In", "In", "In", "In", "As", "As", "As", "As", "As", "As", "Ga", "Ga", "Ga", "Ga", "Ga", "Ga", "As", "As", "As", "As", "As", "As", "In", "In", "In", "In", "In", "In", "As", "As", "As", "As", "As", "As", "Ga", "Ga", "Ga", "Ga", "Ga", "Ga", "As", "As", "As", "As", "As", "As", "In", "In", "In", "In", "In", "In", "As", "As", "As", "As", "As", "As", "Ga", "Ga", "As", "Ga", "Ga", "In", "As", "As", "Ga", "As", "Ga", "As", "Ir", "Ir", "Ir", "Ir", "Ir", "Ir", "Ir", "Ir", "Ir", "Ir", "Nb", "Nb", "Ir", "Ir", "Nb", "Ir", "Nb", "Ir", "Ir", "Nb", "Ir", "Ir", "Ir", "Ir", "Ir", "Ir", "Ir", "Ir", "Ir", "Ir", "Nb", "Nb", "Nb", "Nb", "Nb", "Ir", "Ir", "Ir", "Ir", "Ir", "Ir", "Ir", "Ir", "Ir", "Ir", "Ir", "Ir", "Ir", "Ir", "Ir", "Nb", "Nb", "Nb", "Nb", "Nb", "Ir", "Ir", "Ir", "Ir", "Ir"], "cartesian_positions_angstrom": [[-2.664, 11.583, -17.336], [-3.51, 4.927, -17.357], [-4.747, 7.413, -17.345], [1.086, 4.098, -17.349], [3.125, 8.261, -17.338], [-3.911, 14.055, -17.326], [-2.269, 2.411, -17.332], [-5.998, 9.92, -17.322], [-1.404, 9.078, -17.324], [-0.166, 6.603, -17.324], [-1.216, 4.493, -16.061], [-3.725, 9.508, -15.995], [-7.025, 7.815, -15.974], [2.139, 6.183, -15.965], [-0.396, 11.186, -15.942], [-2.459, 6.998, -15.966], [0.022, 2.026, -15.952], [-1.63, 13.639, -15.941], [-4.933, 11.99, -15.937], [0.858, 8.664, -15.869], [-3.451, 4.928, -14.609], [-4.784, 7.41, -14.592], [1.043, 4.114, -14.586], [-5.998, 9.916, -14.536], [-0.199, 6.58, -14.521], [3.181, 8.297, -14.509], [-2.674, 11.568, -14.509], [-1.46, 9.035, -14.499], [-3.911, 14.072, -14.476], [-2.237, 2.414, -14.461], [-1.185, 4.463, -13.326], [-3.793, 9.676, -13.297], [2.134, 6.146, -13.254], [-0.337, 10.98, -13.226], [-6.974, 7.745, -13.178], [0.913, 8.562, -13.089], [-1.685, 7.374, -12.608], [-3.922, 6.315, -12.583], [1.304, 2.767, -12.574], [-3.531, 12.699, -12.4], [-0.78, 1.368, -12.394], [-4.126, 4.235, -11.233], [-4.084, 8.453, -11.101], [-5.715, 12.292, -10.818], [1.897, 8.539, -10.639], [-6.434, 8.273, -10.613], [-1.857, 4.138, -10.461], [-2.173, 12.552, -10.34], [-1.82, 8.286, -10.276], [2.105, 6.23, -9.197], [-6.25, 10.424, -8.984], [-2.119, 2.122, -8.827], [-6.288, 6.35, -8.801], [-2.052, 6.132, -8.776], [-2.081, 10.45, -8.794], [-0.009, 10.399, -7.228], [-4.173, 6.242, -7.266], [-4.21, 10.361, -7.295], [-4.258, 14.549, -7.324], [0.018, 2.08, -7.312], [0.112, 6.218, -7.34], [0.0, 12.462, -5.92], [-4.154, 8.308, -5.92], [-4.154, 12.462, -5.92], [0.0, 0.0, -5.92], [0.0, 4.154, -5.92], [0.0, 8.308, -5.92], [-2.077, 12.462, -4.557], [-6.231, 8.308, -4.557], [2.077, 4.154, -4.557], [2.077, 8.308, -4.557], [-2.077, 4.154, -4.557], [-2.077, 8.308, -4.557], [-2.077, 10.385, -2.96], [-2.077, 14.54, -2.96], [-6.231, 10.385, -2.96], [2.077, 6.231, -2.96], [2.077, 10.385, -2.96], [-2.077, 6.231, -2.96], [0.0, 10.385, -1.363], [-4.154, 6.231, -1.363], [-4.154, 10.385, -1.363], [-4.154, 14.54, -1.363], [0.0, 2.077, -1.363], [0.0, 6.231, -1.363], [0.0, 12.462, 0.0], [-4.154, 8.308, 0.0], [-4.154, 12.462, 0.0], [0.0, 0.0, 0.0], [0.0, 4.154, 0.0], [0.0, 8.308, 0.0], [-2.077, 12.462, 1.363], [-6.231, 8.308, 1.363], [2.077, 4.154, 1.363], [2.077, 8.308, 1.363], [-2.077, 4.154, 1.363], [-2.077, 8.308, 1.363], [-2.077, 10.385, 2.96], [-2.077, 14.54, 2.96], [-6.231, 10.385, 2.96], [2.077, 6.231, 2.96], [2.077, 10.385, 2.96], [-2.077, 6.231, 2.96], [0.0, 10.385, 4.557], [-4.154, 6.231, 4.557], [-4.154, 10.385, 4.557], [-4.154, 14.54, 4.557], [0.0, 2.077, 4.557], [0.0, 6.231, 4.557], [0.0, 12.462, 5.92], [-4.154, 8.308, 5.92], [-4.154, 12.462, 5.92], [0.0, 0.0, 5.92], [0.0, 4.154, 5.92], [0.0, 8.308, 5.92], [-2.062, 12.431, 7.32], [-6.248, 8.272, 7.233], [2.07, 4.169, 7.311], [2.071, 8.322, 7.306], [-2.081, 4.154, 7.351], [-2.054, 8.32, 7.282], [-6.051, 10.343, 8.794], [-2.025, 14.526, 8.866], [1.92, 6.254, 8.909], [-2.317, 6.279, 8.906], [-1.957, 2.059, 8.956], [-1.975, 10.371, 8.946], [-4.229, 14.499, 10.326], [-4.07, 9.631, 10.36], [0.274, 1.95, 10.512], [-0.24, 6.279, 10.541], [0.159, 10.505, 10.56], [-4.318, 6.972, 10.586], [-0.21, 8.41, 11.702], [-7.969, 8.15, 11.708], [-1.995, 12.317, 12.376], [-4.372, 10.823, 12.48], [-3.954, 5.4, 12.602], [-4.762, 13.701, 12.746], [0.525, 2.939, 12.809], [-0.382, 5.215, 12.828], [0.789, 10.928, 13.018], [2.162, 8.211, 13.05], [-5.756, 7.633, 13.217], [-2.336, 8.644, 13.226], [-3.904, 16.048, 14.267], [-0.032, 8.667, 14.291], [-2.224, 4.452, 14.3], [-5.895, 11.892, 14.309], [-1.038, 1.944, 14.361], [1.248, 6.137, 14.363], [-2.506, 13.624, 14.389], [-1.395, 11.084, 14.4], [-4.552, 9.428, 14.449], [-3.51, 6.938, 14.479], [-6.963, 9.81, 15.658], [-1.107, 6.536, 15.682], [0.112, 4.031, 15.73], [-4.835, 13.984, 15.785], [-3.627, 11.566, 15.776], [0.922, 10.695, 15.812], [-4.468, 4.811, 15.797], [-2.338, 9.001, 15.846], [-5.728, 7.381, 15.862], [2.203, 8.18, 15.856], [-5.92, 11.908, 17.112], [-2.159, 4.46, 17.125], [-0.923, 1.971, 17.156], [1.157, 6.093, 17.155], [-3.838, 16.077, 17.181], [-0.087, 8.601, 17.186], [-4.649, 9.44, 17.196], [-3.421, 6.94, 17.202], [-2.577, 13.608, 17.216], [-1.348, 11.067, 17.225], [-4.876, 13.986, 18.534], [0.953, 10.693, 18.55], [-5.693, 7.372, 18.58], [0.117, 4.031, 18.523], [-2.386, 9.004, 18.586], [-3.633, 11.514, 18.559], [2.193, 8.185, 18.578], [-4.444, 4.856, 18.564], [-6.945, 9.851, 18.531], [-1.129, 6.518, 18.532], [1.153, 6.103, 19.959], [-1.343, 11.092, 19.98], [-3.831, 16.082, 19.964], [-2.16, 4.45, 19.958], [-4.668, 9.443, 19.985], [-5.914, 11.922, 19.955], [-0.092, 8.597, 19.97], [-2.581, 13.587, 19.98], [-0.918, 1.956, 19.964], [-3.412, 6.93, 19.982], [2.191, 8.182, 21.355], [-4.456, 4.861, 21.389], [-6.953, 9.85, 21.388], [-1.121, 6.532, 21.386], [-3.622, 11.511, 21.395], [-4.866, 14.003, 21.364], [0.948, 10.672, 21.369], [-5.706, 7.358, 21.389], [0.119, 4.03, 21.352], [-2.373, 9.013, 21.381]]}, "structure_relaxed_in_r2scan": {"lattice_angstrom": [[4.154, 8.308, 0.0], [-8.308, 8.308, 0.0], [1.312, -0.489, 40.126]], "species": ["Ir", "Ir", "Ir", "Ir", "Ir", "Ir", "Ir", "Ir", "Ir", "Ir", "Nb", "Nb", "Nb", "Nb", "Nb", "Ir", "Ir", "Ir", "Ir", "Ir", "Ir", "Ir", "Ir", "Ir", "Ir", "Ir", "Ir", "Ir", "Ir", "Ir", "As", "As", "As", "As", "Ga", "Nb", "Ga", "As", "As", "Ga", "Ga", "Ga", "Ga", "As", "As", "As", "As", "As", "As", "In", "In", "In", "In", "In", "In", "As", "As", "As", "As", "As", "As", "Ga", "Ga", "Ga", "Ga", "Ga", "Ga", "As", "As", "As", "As", "As", "As", "In", "In", "In", "In", "In", "In", "As", "As", "As", "As", "As", "As", "Ga", "Ga", "Ga", "Ga", "Ga", "Ga", "As", "As", "As", "As", "As", "As", "In", "In", "In", "In", "In", "In", "As", "As", "As", "As", "As", "As", "Ga", "Ga", "Ga", "Ga", "Ga", "Ga", "As", "As", "As", "As", "As", "As", "In", "In", "In", "In", "In", "In", "As", "As", "As", "As", "As", "As", "Ga", "Ga", "As", "Ga", "Ga", "In", "As", "As", "Ga", "As", "Ga", "As", "Ir", "Ir", "Ir", "Ir", "Ir", "Ir", "Ir", "Ir", "Ir", "Ir", "Nb", "Nb", "Ir", "Ir", "Nb", "Ir", "Nb", "Ir", "Ir", "Nb", "Ir", "Ir", "Ir", "Ir", "Ir", "Ir", "Ir", "Ir", "Ir", "Ir", "Nb", "Nb", "Nb", "Nb", "Nb", "Ir", "Ir", "Ir", "Ir", "Ir", "Ir", "Ir", "Ir", "Ir", "Ir", "Ir", "Ir", "Ir", "Ir", "Ir", "Nb", "Nb", "Nb", "Nb", "Nb", "Ir", "Ir", "Ir", "Ir", "Ir"], "cartesian_positions_angstrom": [[-2.65, 11.588, -17.371], [-3.494, 4.925, -17.375], [-4.746, 7.431, -17.366], [1.09, 4.113, -17.368], [3.146, 8.268, -17.364], [-3.9, 14.071, -17.361], [-2.247, 2.432, -17.364], [-5.973, 9.924, -17.342], [-1.395, 9.087, -17.364], [-0.156, 6.605, -17.366], [-1.2, 4.505, -16.05], [-3.705, 9.501, -16.004], [-6.995, 7.834, -15.962], [2.151, 6.196, -15.994], [-0.386, 11.18, -15.972], [-2.445, 7.006, -15.996], [0.041, 2.04, -15.981], [-1.627, 13.651, -15.97], [-4.923, 12.004, -15.977], [0.867, 8.683, -15.909], [-3.467, 4.937, -14.623], [-4.742, 7.423, -14.582], [1.085, 4.127, -14.584], [-5.992, 9.93, -14.527], [-0.185, 6.613, -14.556], [3.193, 8.305, -14.527], [-2.662, 11.571, -14.522], [-1.453, 9.041, -14.488], [-3.895, 14.073, -14.469], [-2.216, 2.417, -14.484], [-1.161, 4.511, -13.359], [-3.772, 9.656, -13.298], [2.162, 6.127, -13.273], [-0.331, 11.055, -13.265], [-6.987, 7.746, -13.18], [0.955, 8.551, -13.121], [-1.623, 7.37, -12.584], [-3.841, 6.292, -12.564], [1.301, 2.786, -12.568], [-3.51, 12.703, -12.396], [-0.809, 1.451, -12.419], [-4.062, 4.235, -11.196], [-4.172, 8.392, -11.108], [-5.676, 12.311, -10.816], [1.821, 8.521, -10.637], [-6.515, 8.287, -10.609], [-1.82, 4.11, -10.383], [-2.13, 12.521, -10.333], [-1.942, 8.272, -10.227], [2.084, 6.24, -9.204], [-6.249, 10.442, -8.988], [-2.132, 2.099, -8.804], [-6.3, 6.335, -8.82], [-2.082, 6.116, -8.74], [-2.085, 10.434, -8.77], [-0.017, 10.391, -7.207], [-4.202, 6.241, -7.244], [-4.218, 10.363, -7.281], [-4.269, 14.545, -7.324], [0.016, 2.072, -7.3], [0.104, 6.22, -7.325], [0.0, 12.462, -5.92], [-4.154, 8.308, -5.92], [-4.154, 12.462, -5.92], [0.0, 0.0, -5.92], [0.0, 4.154, -5.92], [0.0, 8.308, -5.92], [-2.077, 12.462, -4.557], [-6.231, 8.308, -4.557], [2.077, 4.154, -4.557], [2.077, 8.308, -4.557], [-2.077, 4.154, -4.557], [-2.077, 8.308, -4.557], [-2.077, 10.385, -2.96], [-2.077, 14.54, -2.96], [-6.231, 10.385, -2.96], [2.077, 6.231, -2.96], [2.077, 10.385, -2.96], [-2.077, 6.231, -2.96], [0.0, 10.385, -1.363], [-4.154, 6.231, -1.363], [-4.154, 10.385, -1.363], [-4.154, 14.54, -1.363], [0.0, 2.077, -1.363], [0.0, 6.231, -1.363], [0.0, 12.462, 0.0], [-4.154, 8.308, 0.0], [-4.154, 12.462, 0.0], [0.0, 0.0, 0.0], [0.0, 4.154, 0.0], [0.0, 8.308, 0.0], [-2.077, 12.462, 1.363], [-6.231, 8.308, 1.363], [2.077, 4.154, 1.363], [2.077, 8.308, 1.363], [-2.077, 4.154, 1.363], [-2.077, 8.308, 1.363], [-2.077, 10.385, 2.96], [-2.077, 14.54, 2.96], [-6.231, 10.385, 2.96], [2.077, 6.231, 2.96], [2.077, 10.385, 2.96], [-2.077, 6.231, 2.96], [0.0, 10.385, 4.557], [-4.154, 6.231, 4.557], [-4.154, 10.385, 4.557], [-4.154, 14.54, 4.557], [0.0, 2.077, 4.557], [0.0, 6.231, 4.557], [0.0, 12.462, 5.92], [-4.154, 8.308, 5.92], [-4.154, 12.462, 5.92], [0.0, 0.0, 5.92], [0.0, 4.154, 5.92], [0.0, 8.308, 5.92], [-2.063, 12.445, 7.31], [-6.254, 8.284, 7.233], [2.072, 4.163, 7.294], [2.072, 8.324, 7.287], [-2.08, 4.158, 7.328], [-2.046, 8.33, 7.263], [-6.046, 10.352, 8.818], [-2.032, 14.543, 8.875], [1.931, 6.253, 8.892], [-2.287, 6.281, 8.887], [-1.964, 2.061, 8.943], [-1.96, 10.376, 8.932], [-4.233, 14.466, 10.322], [-4.047, 9.641, 10.367], [0.246, 1.968, 10.513], [-0.214, 6.26, 10.529], [0.162, 10.521, 10.549], [-4.273, 6.965, 10.542], [-0.17, 8.403, 11.659], [-8.024, 8.151, 11.678], [-2.01, 12.328, 12.344], [-4.346, 10.841, 12.507], [-3.986, 5.399, 12.62], [-4.768, 13.698, 12.768], [0.507, 2.951, 12.807], [-0.382, 5.186, 12.813], [0.775, 10.955, 13.031], [2.176, 8.182, 13.05], [-5.769, 7.632, 13.245], [-2.258, 8.584, 13.173], [-3.899, 16.053, 14.282], [0.004, 8.681, 14.268], [-2.234, 4.456, 14.307], [-5.91, 11.886, 14.318], [-1.071, 1.94, 14.352], [1.249, 6.123, 14.352], [-2.5, 13.62, 14.377], [-1.438, 11.063, 14.361], [-4.557, 9.436, 14.458], [-3.514, 6.951, 14.475], [-6.975, 9.833, 15.647], [-1.112, 6.539, 15.658], [0.098, 4.04, 15.752], [-4.838, 13.977, 15.786], [-3.632, 11.557, 15.81], [0.9, 10.714, 15.818], [-4.471, 4.821, 15.804], [-2.339, 8.993, 15.859], [-5.737, 7.389, 15.861], [2.204, 8.172, 15.872], [-5.925, 11.907, 17.141], [-2.168, 4.469, 17.152], [-0.936, 1.966, 17.165], [1.147, 6.102, 17.158], [-3.839, 16.078, 17.194], [-0.094, 8.597, 17.193], [-4.671, 9.442, 17.214], [-3.417, 6.932, 17.207], [-2.581, 13.609, 17.222], [-1.355, 11.075, 17.227], [-4.883, 13.994, 18.521], [0.947, 10.687, 18.534], [-5.695, 7.366, 18.584], [0.109, 4.035, 18.528], [-2.39, 9.012, 18.574], [-3.641, 11.519, 18.57], [2.188, 8.187, 18.579], [-4.451, 4.859, 18.57], [-6.957, 9.854, 18.526], [-1.131, 6.516, 18.531], [1.149, 6.109, 19.959], [-1.346, 11.096, 19.981], [-3.837, 16.085, 19.966], [-2.173, 4.448, 19.961], [-4.668, 9.442, 19.984], [-5.922, 11.926, 19.959], [-0.095, 8.598, 19.967], [-2.587, 13.591, 19.979], [-0.926, 1.957, 19.966], [-3.421, 6.936, 19.978], [2.19, 8.183, 21.364], [-4.459, 4.86, 21.404], [-6.955, 9.852, 21.4], [-1.136, 6.525, 21.393], [-3.63, 11.513, 21.412], [-4.87, 14.002, 21.37], [0.94, 10.678, 21.372], [-5.711, 7.359, 21.396], [0.111, 4.034, 21.356], [-2.381, 9.014, 21.381]]}}, {"contact_face": "(110)", "contact_strains_percent": [6.5, 0.4], "area_angstrom2": 69.0, "formula": "As36Ga19In16Ir49Nb15", "electron_barrier_eV": 0.05, "hole_barrier_eV": 0.47, "interface_energy_J_per_m2": 1.3, "rough_electron_barriers_at_the_semiconductors_upper_and_lower_faces_from_the_field_in_its_middle_eV": [-0.06, 0.16], "depth_of_the_deepest_atom_whose_bonding_differs_from_the_bulks_angstrom": 4.3, "k_mesh": [4, 2, 1], "largest_force_eV_per_angstrom": 0.059, "relaxation_settled": true, "thickest_mixed_layer_angstrom": 0.3, "contact_atoms": 64, "contact_atoms_over_3.6_angstrom_from_the_semiconductors": 36, "structure_from_the_learned_potential": {"lattice_angstrom": [[4.154, 4.154, 0.0], [-8.308, 8.308, 0.0], [-0.187, 0.921, 40.355]], "species": ["Ir", "Ir", "Ir", "Ir", "Ir", "Ir", "Ir", "Ir", "Nb", "Ir", "Nb", "Nb", "Ir", "Ir", "Ir", "Ir", "Ir", "Ir", "Ga", "Ga", "Ga", "Ir", "As", "As", "As", "As", "In", "In", "In", "In", "As", "As", "As", "As", "Ga", "Ga", "Ga", "Ga", "As", "As", "As", "As", "In", "In", "In", "In", "As", "As", "As", "As", "Ga", "Ga", "Ga", "Ga", "As", "As", "As", "As", "In", "In", "In", "In", "As", "As", "As", "As", "Ga", "Ga", "Ga", "Ga", "As", "As", "As", "As", "In", "In", "In", "In", "As", "As", "As", "As", "Ga", "Ga", "Ga", "As", "Ga", "Ir", "Ir", "Ir", "As", "As", "As", "Ir", "Ir", "Ir", "Nb", "Nb", "Nb", "Ir", "Ir", "Ir", "Ir", "Ir", "Ir", "Nb", "Nb", "Nb", "Ir", "Ir", "Ir", "Ir", "Ir", "Ir", "Ir", "Ir", "Ir", "Nb", "Nb", "Nb", "Ir", "Ir", "Ir", "Ir", "Ir", "Ir", "Ir", "Ir", "Ir", "Nb", "Nb", "Nb", "Ir", "Ir", "Ir"], "cartesian_positions_angstrom": [[-6.047, 8.233, -15.625], [-3.948, 10.339, -15.606], [1.581, 4.769, -15.603], [-0.51, 2.724, -15.599], [-1.205, 7.548, -15.584], [-3.258, 5.468, -15.557], [-0.143, 0.318, -14.314], [-5.699, 5.833, -14.301], [1.88, 2.308, -14.265], [-2.911, 3.031, -14.276], [-3.629, 7.894, -14.238], [-0.791, 5.156, -14.208], [-0.479, 2.765, -12.919], [-6.027, 8.202, -12.912], [1.655, 4.667, -12.898], [-4.005, 10.369, -12.885], [-1.227, 7.674, -12.871], [-3.257, 5.431, -12.808], [0.69, 6.652, -11.769], [-5.744, 5.864, -11.762], [0.108, 0.457, -11.69], [1.837, 2.275, -11.505], [-1.629, 4.208, -11.232], [-2.711, 7.082, -11.112], [-4.645, 8.905, -11.044], [2.177, 4.436, -10.452], [-2.04, 10.286, -9.096], [-6.258, 10.322, -8.862], [-2.117, 2.492, -8.876], [-2.047, 5.88, -8.826], [0.007, 6.243, -7.274], [-4.201, 6.199, -7.322], [-4.096, 10.396, -7.363], [-0.032, 2.091, -7.29], [0.0, 8.308, -5.92], [-4.154, 8.308, -5.92], [0.0, 0.0, -5.92], [0.0, 4.154, -5.92], [-2.077, 8.308, -4.557], [-6.231, 8.308, -4.557], [2.077, 4.154, -4.557], [-2.077, 4.154, -4.557], [-2.077, 6.231, -2.96], [-6.231, 6.231, -2.96], [2.077, 2.077, -2.96], [2.077, 6.231, -2.96], [0.0, 6.231, -1.363], [-4.154, 6.231, -1.363], [-4.154, 10.385, -1.363], [0.0, 2.077, -1.363], [0.0, 8.308, 0.0], [-4.154, 8.308, 0.0], [0.0, 0.0, 0.0], [0.0, 4.154, 0.0], [-2.077, 8.308, 1.363], [-6.231, 8.308, 1.363], [2.077, 4.154, 1.363], [-2.077, 4.154, 1.363], [-2.077, 6.231, 2.96], [-6.231, 6.231, 2.96], [2.077, 2.077, 2.96], [2.077, 6.231, 2.96], [0.0, 6.231, 4.557], [-4.154, 6.231, 4.557], [-4.154, 10.385, 4.557], [0.0, 2.077, 4.557], [0.0, 8.308, 5.92], [-4.154, 8.308, 5.92], [0.0, 0.0, 5.92], [0.0, 4.154, 5.92], [-2.073, 8.337, 7.277], [-6.233, 8.283, 7.202], [2.079, 4.117, 7.392], [-2.077, 4.164, 7.315], [-6.182, 6.294, 8.856], [-2.203, 6.27, 8.878], [-6.219, 10.218, 8.901], [-2.016, 2.116, 8.948], [-0.064, 6.525, 10.374], [-4.078, 10.089, 10.423], [0.047, 1.719, 10.612], [-4.195, 6.566, 10.584], [-0.616, 8.604, 11.547], [3.59, 3.722, 11.652], [-3.888, 8.514, 12.41], [1.297, 2.838, 12.498], [-0.636, 5.924, 12.65], [-1.528, 8.24, 13.792], [-6.053, 9.276, 13.863], [-0.537, 3.758, 13.907], [-3.693, 11.726, 13.975], [1.848, 6.16, 13.996], [-3.905, 5.916, 14.015], [-5.883, 6.724, 15.209], [-0.294, 1.236, 15.246], [-3.08, 3.981, 15.256], [-3.784, 8.848, 15.242], [-1.058, 6.049, 15.332], [1.676, 3.191, 15.324], [1.357, 5.661, 16.558], [-1.38, 8.468, 16.559], [-6.182, 9.166, 16.566], [-3.428, 6.463, 16.58], [-4.18, 11.205, 16.57], [-0.662, 3.656, 16.59], [-0.327, 1.212, 17.952], [-3.132, 3.957, 17.951], [-5.899, 6.71, 17.948], [1.737, 3.275, 17.945], [-1.026, 6.061, 17.962], [-3.791, 8.83, 17.938], [-6.234, 9.138, 19.29], [-0.706, 3.611, 19.3], [-3.454, 6.398, 19.311], [-4.139, 11.252, 19.292], [1.406, 5.706, 19.296], [-1.364, 8.485, 19.303], [1.721, 3.261, 20.684], [-1.034, 6.048, 20.693], [-3.804, 8.816, 20.678], [-0.338, 1.203, 20.666], [-3.11, 3.975, 20.675], [-5.877, 6.74, 20.668], [-4.156, 11.229, 22.022], [1.382, 5.693, 22.018], [-1.39, 8.461, 22.029], [-6.208, 9.168, 22.018], [-0.685, 3.64, 22.029], [-3.446, 6.4, 22.043], [-0.337, 1.214, 23.383], [-3.134, 3.952, 23.402], [-5.878, 6.733, 23.395], [1.74, 3.283, 23.375], [-1.034, 6.054, 23.432], [-3.803, 8.815, 23.432]]}, "structure_relaxed_in_r2scan": {"lattice_angstrom": [[4.154, 4.154, 0.0], [-8.308, 8.308, 0.0], [-0.223, 0.945, 40.289]], "species": ["Ir", "Ir", "Ir", "Ir", "Ir", "Ir", "Ir", "Ir", "Nb", "Ir", "Nb", "Nb", "Ir", "Ir", "Ir", "Ir", "Ir", "Ir", "Ga", "Ga", "Ga", "Ir", "As", "As", "As", "As", "In", "In", "In", "In", "As", "As", "As", "As", "Ga", "Ga", "Ga", "Ga", "As", "As", "As", "As", "In", "In", "In", "In", "As", "As", "As", "As", "Ga", "Ga", "Ga", "Ga", "As", "As", "As", "As", "In", "In", "In", "In", "As", "As", "As", "As", "Ga", "Ga", "Ga", "Ga", "As", "As", "As", "As", "In", "In", "In", "In", "As", "As", "As", "As", "Ga", "Ga", "Ga", "As", "Ga", "Ir", "Ir", "Ir", "As", "As", "As", "Ir", "Ir", "Ir", "Nb", "Nb", "Nb", "Ir", "Ir", "Ir", "Ir", "Ir", "Ir", "Nb", "Nb", "Nb", "Ir", "Ir", "Ir", "Ir", "Ir", "Ir", "Ir", "Ir", "Ir", "Nb", "Nb", "Nb", "Ir", "Ir", "Ir", "Ir", "Ir", "Ir", "Ir", "Ir", "Ir", "Nb", "Nb", "Nb", "Ir", "Ir", "Ir"], "cartesian_positions_angstrom": [[-5.962, 8.215, -15.586], [-3.923, 10.262, -15.582], [1.611, 4.746, -15.592], [-0.488, 2.684, -15.6], [-1.179, 7.515, -15.553], [-3.214, 5.466, -15.559], [-0.155, 0.237, -14.288], [-5.619, 5.81, -14.245], [1.934, 2.33, -14.202], [-2.875, 2.982, -14.238], [-3.546, 7.876, -14.195], [-0.782, 5.116, -14.295], [-0.475, 2.659, -12.922], [-5.983, 8.203, -12.914], [1.521, 4.682, -12.853], [-3.966, 10.344, -12.902], [-1.086, 7.641, -12.819], [-3.087, 5.395, -12.808], [1.126, 7.111, -11.66], [-5.694, 5.861, -11.698], [0.207, 0.452, -11.685], [1.926, 2.278, -11.484], [-0.81, 4.655, -11.548], [-2.621, 7.017, -11.065], [-4.548, 8.87, -11.076], [2.298, 4.458, -10.441], [-2.022, 10.156, -9.038], [-6.336, 10.376, -8.818], [-2.228, 2.672, -8.926], [-2.09, 5.637, -8.78], [-0.025, 6.232, -7.261], [-4.197, 6.218, -7.275], [-4.129, 10.386, -7.355], [-0.138, 2.09, -7.298], [0.0, 8.308, -5.92], [-4.154, 8.308, -5.92], [0.0, 0.0, -5.92], [0.0, 4.154, -5.92], [-2.077, 8.308, -4.557], [-6.231, 8.308, -4.557], [2.077, 4.154, -4.557], [-2.077, 4.154, -4.557], [-2.077, 6.231, -2.96], [-6.231, 6.231, -2.96], [2.077, 2.077, -2.96], [2.077, 6.231, -2.96], [0.0, 6.231, -1.363], [-4.154, 6.231, -1.363], [-4.154, 10.385, -1.363], [0.0, 2.077, -1.363], [0.0, 8.308, 0.0], [-4.154, 8.308, 0.0], [0.0, 0.0, 0.0], [0.0, 4.154, 0.0], [-2.077, 8.308, 1.363], [-6.231, 8.308, 1.363], [2.077, 4.154, 1.363], [-2.077, 4.154, 1.363], [-2.077, 6.231, 2.96], [-6.231, 6.231, 2.96], [2.077, 2.077, 2.96], [2.077, 6.231, 2.96], [0.0, 6.231, 4.557], [-4.154, 6.231, 4.557], [-4.154, 10.385, 4.557], [0.0, 2.077, 4.557], [0.0, 8.308, 5.92], [-4.154, 8.308, 5.92], [0.0, 0.0, 5.92], [0.0, 4.154, 5.92], [-2.072, 8.336, 7.283], [-6.235, 8.299, 7.202], [2.08, 4.12, 7.369], [-2.08, 4.166, 7.304], [-6.142, 6.311, 8.856], [-2.211, 6.258, 8.892], [-6.213, 10.24, 8.907], [-2.034, 2.112, 8.939], [-0.068, 6.547, 10.37], [-4.057, 10.139, 10.398], [0.047, 1.772, 10.609], [-4.181, 6.578, 10.615], [-0.723, 8.619, 11.52], [3.594, 3.765, 11.653], [-3.894, 8.578, 12.372], [1.35, 2.834, 12.494], [-0.656, 5.917, 12.627], [-1.505, 8.233, 13.786], [-6.068, 9.248, 13.855], [-0.562, 3.717, 13.858], [-3.707, 11.716, 14.018], [1.843, 6.14, 14.052], [-3.893, 5.924, 14.033], [-5.875, 6.71, 15.227], [-0.258, 1.256, 15.255], [-3.083, 3.985, 15.261], [-3.79, 8.817, 15.204], [-1.083, 6.029, 15.296], [1.671, 3.175, 15.294], [1.353, 5.647, 16.514], [-1.402, 8.438, 16.534], [-6.17, 9.167, 16.561], [-3.409, 6.475, 16.54], [-4.192, 11.182, 16.516], [-0.642, 3.664, 16.567], [-0.326, 1.193, 17.929], [-3.134, 3.95, 17.926], [-5.886, 6.705, 17.929], [1.757, 3.285, 17.914], [-1.022, 6.049, 17.937], [-3.795, 8.819, 17.922], [-6.242, 9.122, 19.271], [-0.707, 3.587, 19.263], [-3.468, 6.374, 19.284], [-4.109, 11.269, 19.26], [1.433, 5.732, 19.263], [-1.35, 8.492, 19.283], [1.732, 3.26, 20.652], [-1.027, 6.046, 20.646], [-3.798, 8.803, 20.642], [-0.334, 1.19, 20.644], [-3.102, 3.97, 20.655], [-5.869, 6.741, 20.653], [-4.159, 11.217, 21.988], [1.389, 5.68, 21.983], [-1.391, 8.454, 22.003], [-6.198, 9.178, 21.991], [-0.668, 3.639, 21.985], [-3.439, 6.4, 22.001], [-0.315, 1.191, 23.359], [-3.117, 3.956, 23.371], [-5.88, 6.75, 23.376], [1.74, 3.272, 23.332], [-1.024, 6.042, 23.343], [-3.792, 8.806, 23.389]]}}, {"contact_face": "(210)", "contact_strains_percent": [6.5, -4.7], "area_angstrom2": 69.0, "formula": "As35Ga18In17Ir45Nb14", "electron_barrier_eV": 0.01, "hole_barrier_eV": 0.51, "interface_energy_J_per_m2": 1.27, "rough_electron_barriers_at_the_semiconductors_upper_and_lower_faces_from_the_field_in_its_middle_eV": [0.16, -0.14], "depth_of_the_deepest_atom_whose_bonding_differs_from_the_bulks_angstrom": 4.3, "k_mesh": [4, 4, 1], "largest_force_eV_per_angstrom": 0.078, "relaxation_settled": true, "thickest_mixed_layer_angstrom": 1.0, "contact_atoms": 59, "contact_atoms_over_3.6_angstrom_from_the_semiconductors": 33, "structure_from_the_learned_potential": {"lattice_angstrom": [[8.308, 0.0, 0.0], [0.0, 8.308, 0.0], [-2.971, -3.391, 37.9]], "species": ["Nb", "Nb", "Ir", "Ir", "Ir", "Ir", "Ir", "Ir", "Nb", "Nb", "Ir", "Ir", "Ir", "Ir", "Ir", "Ir", "Ga", "As", "As", "As", "Ga", "In", "Ga", "Ga", "As", "As", "As", "As", "In", "In", "In", "In", "As", "As", "As", "As", "Ga", "Ga", "Ga", "Ga", "As", "As", "As", "As", "In", "In", "In", "In", "As", "As", "As", "As", "Ga", "Ga", "Ga", "Ga", "As", "As", "As", "As", "In", "In", "In", "In", "As", "As", "As", "As", "Ga", "Ga", "Ga", "Ga", "As", "As", "As", "As", "In", "In", "In", "In", "As", "Ga", "As", "As", "Ga", "Ir", "Ir", "Ir", "Ir", "Ir", "As", "Nb", "Nb", "Ir", "Ir", "Ir", "Ir", "Ir", "Ir", "Nb", "Nb", "Ir", "Ir", "Ir", "Ir", "Nb", "Nb", "Ir", "Ir", "Ir", "Ir", "Ir", "Ir", "Nb", "Nb", "Ir", "Ir", "Ir", "Ir", "Ir", "Ir", "Nb", "Nb", "Ir", "Ir", "Ir", "Ir", "Ir", "Ir"], "cartesian_positions_angstrom": [[1.976, 8.188, -16.66], [6.169, 8.203, -16.653], [4.077, 4.056, -16.72], [8.23, 4.042, -16.721], [6.146, 2.406, -15.945], [8.218, 6.573, -15.897], [4.081, 6.608, -15.898], [1.992, 2.348, -15.862], [2.0, 4.863, -15.117], [6.174, 4.872, -15.095], [8.207, 0.743, -14.925], [4.049, 0.762, -14.766], [1.986, 7.266, -14.154], [6.146, 7.308, -14.134], [4.121, 3.381, -14.112], [8.231, 3.315, -14.11], [6.16, 1.798, -13.527], [8.223, 5.864, -13.39], [4.076, 5.904, -13.39], [2.108, 2.114, -13.398], [4.108, 8.32, -12.3], [0.071, 0.127, -12.21], [8.24, 3.863, -11.713], [4.168, 3.893, -11.703], [6.141, 0.081, -10.678], [2.203, 8.312, -10.59], [2.052, 4.122, -10.41], [6.209, 4.17, -10.345], [6.219, 6.371, -8.916], [2.088, 6.274, -8.907], [2.097, 2.007, -8.868], [6.215, 2.01, -8.852], [-0.001, 6.259, -7.322], [8.315, 2.051, -7.295], [4.156, 6.249, -7.301], [4.151, 2.063, -7.265], [0.0, 0.0, -5.92], [8.308, 4.154, -5.92], [4.154, 0.0, -5.92], [4.154, 4.154, -5.92], [6.231, 8.308, -4.557], [6.231, 4.154, -4.557], [2.077, 0.0, -4.557], [2.077, 4.154, -4.557], [6.231, 6.231, -2.96], [6.231, 2.077, -2.96], [2.077, 6.231, -2.96], [2.077, 2.077, -2.96], [0.0, 6.231, -1.363], [8.308, 2.077, -1.363], [4.154, 6.231, -1.363], [4.154, 2.077, -1.363], [0.0, 0.0, 0.0], [8.308, 4.154, 0.0], [4.154, 0.0, 0.0], [4.154, 4.154, 0.0], [6.231, 8.308, 1.363], [6.231, 4.154, 1.363], [2.077, 0.0, 1.363], [2.077, 4.154, 1.363], [6.231, 6.231, 2.96], [6.231, 2.077, 2.96], [2.077, 6.231, 2.96], [2.077, 2.077, 2.96], [0.0, 6.231, 4.557], [8.308, 2.077, 4.557], [4.154, 6.231, 4.557], [4.154, 2.077, 4.557], [0.0, 0.0, 5.92], [8.308, 4.154, 5.92], [4.154, 0.0, 5.92], [4.154, 4.154, 5.92], [6.272, 8.174, 7.256], [6.263, 4.089, 7.324], [2.006, -0.003, 7.337], [2.055, 4.25, 7.356], [1.159, 6.292, 8.86], [6.603, 1.927, 8.84], [2.147, 2.124, 8.917], [6.271, 6.131, 9.004], [4.367, 0.721, 10.094], [3.288, 6.914, 10.644], [5.168, 3.713, 10.893], [0.983, 3.733, 10.996], [7.346, 8.077, 11.063], [7.187, 2.33, 11.461], [3.12, 2.251, 11.568], [1.061, 6.333, 11.567], [5.422, 6.168, 11.566], [5.221, 0.493, 12.42], [1.382, 0.452, 12.446], [7.319, 4.677, 12.639], [3.154, 4.72, 12.622], [5.224, 3.005, 13.35], [1.069, 2.922, 13.379], [3.203, 7.197, 13.378], [7.288, 7.142, 13.428], [1.083, 5.507, 14.172], [5.238, 5.518, 14.204], [7.222, 1.37, 14.166], [3.302, 1.393, 14.281], [7.321, 3.86, 15.119], [3.167, 3.889, 15.096], [1.089, 8.028, 15.081], [5.248, 8.014, 15.094], [7.342, 6.388, 16.014], [3.166, 6.397, 15.974], [1.102, 2.223, 15.981], [5.265, 2.222, 15.962], [7.331, 0.59, 16.811], [3.178, 0.584, 16.837], [1.099, 4.741, 16.819], [5.247, 4.724, 16.839], [7.361, 3.092, 17.718], [3.146, 3.091, 17.712], [1.097, 7.239, 17.706], [5.256, 7.233, 17.707], [7.329, 5.581, 18.586], [3.179, 5.584, 18.578], [1.102, 1.427, 18.574], [5.258, 1.437, 18.562], [7.332, 8.092, 19.41], [3.183, 8.086, 19.412], [1.103, 3.944, 19.413], [5.25, 3.941, 19.424], [7.333, 2.293, 20.301], [3.18, 2.298, 20.305], [1.087, 6.442, 20.344], [5.264, 6.447, 20.322]]}, "structure_relaxed_in_r2scan": {"lattice_angstrom": [[8.308, 0.0, 0.0], [0.0, 8.308, 0.0], [-2.949, -3.312, 37.929]], "species": ["Nb", "Nb", "Ir", "Ir", "Ir", "Ir", "Ir", "Ir", "Nb", "Nb", "Ir", "Ir", "Ir", "Ir", "Ir", "Ir", "Ga", "As", "As", "As", "Ga", "In", "Ga", "Ga", "As", "As", "As", "As", "In", "In", "In", "In", "As", "As", "As", "As", "Ga", "Ga", "Ga", "Ga", "As", "As", "As", "As", "In", "In", "In", "In", "As", "As", "As", "As", "Ga", "Ga", "Ga", "Ga", "As", "As", "As", "As", "In", "In", "In", "In", "As", "As", "As", "As", "Ga", "Ga", "Ga", "Ga", "As", "As", "As", "As", "In", "In", "In", "In", "As", "Ga", "As", "As", "Ga", "Ir", "Ir", "Ir", "Ir", "Ir", "As", "Nb", "Nb", "Ir", "Ir", "Ir", "Ir", "Ir", "Ir", "Nb", "Nb", "Ir", "Ir", "Ir", "Ir", "Nb", "Nb", "Ir", "Ir", "Ir", "Ir", "Ir", "Ir", "Nb", "Nb", "Ir", "Ir", "Ir", "Ir", "Ir", "Ir", "Nb", "Nb", "Ir", "Ir", "Ir", "Ir", "Ir", "Ir"], "cartesian_positions_angstrom": [[1.969, 8.143, -16.67], [6.162, 8.151, -16.69], [4.071, 4.008, -16.726], [8.224, 3.99, -16.719], [6.136, 2.369, -15.98], [8.195, 6.516, -15.912], [4.079, 6.538, -15.917], [1.988, 2.314, -15.881], [1.987, 4.814, -15.132], [6.159, 4.841, -15.129], [8.196, 0.684, -14.964], [4.049, 0.692, -14.862], [1.985, 7.218, -14.175], [6.128, 7.282, -14.178], [4.117, 3.325, -14.113], [8.24, 3.282, -14.093], [6.156, 1.854, -13.546], [8.2, 5.824, -13.444], [4.076, 5.852, -13.436], [2.073, 2.176, -13.358], [4.13, 8.267, -12.388], [0.04, 0.068, -12.244], [8.227, 3.832, -11.696], [4.202, 3.821, -11.704], [6.129, 0.065, -10.663], [2.218, 8.344, -10.654], [2.066, 4.124, -10.432], [6.213, 4.19, -10.332], [6.224, 6.398, -8.892], [2.099, 6.311, -8.947], [2.104, 2.006, -8.876], [6.222, 2.003, -8.859], [0.019, 6.258, -7.321], [8.321, 2.058, -7.291], [4.147, 6.246, -7.297], [4.157, 2.071, -7.262], [0.0, 0.0, -5.92], [8.308, 4.154, -5.92], [4.154, 0.0, -5.92], [4.154, 4.154, -5.92], [6.231, 8.308, -4.557], [6.231, 4.154, -4.557], [2.077, 0.0, -4.557], [2.077, 4.154, -4.557], [6.231, 6.231, -2.96], [6.231, 2.077, -2.96], [2.077, 6.231, -2.96], [2.077, 2.077, -2.96], [0.0, 6.231, -1.363], [8.308, 2.077, -1.363], [4.154, 6.231, -1.363], [4.154, 2.077, -1.363], [0.0, 0.0, 0.0], [8.308, 4.154, 0.0], [4.154, 0.0, 0.0], [4.154, 4.154, 0.0], [6.231, 8.308, 1.363], [6.231, 4.154, 1.363], [2.077, 0.0, 1.363], [2.077, 4.154, 1.363], [6.231, 6.231, 2.96], [6.231, 2.077, 2.96], [2.077, 6.231, 2.96], [2.077, 2.077, 2.96], [0.0, 6.231, 4.557], [8.308, 2.077, 4.557], [4.154, 6.231, 4.557], [4.154, 2.077, 4.557], [0.0, 0.0, 5.92], [8.308, 4.154, 5.92], [4.154, 0.0, 5.92], [4.154, 4.154, 5.92], [6.242, 8.173, 7.22], [6.243, 4.073, 7.329], [2.026, 0.002, 7.327], [2.064, 4.264, 7.348], [1.077, 6.315, 8.853], [6.563, 1.889, 8.854], [2.169, 2.142, 8.921], [6.444, 6.154, 8.984], [4.355, 0.646, 10.149], [3.3, 6.792, 10.514], [5.178, 3.734, 10.877], [0.973, 3.712, 10.959], [7.385, 8.004, 11.058], [7.148, 2.268, 11.484], [3.163, 2.193, 11.589], [1.142, 6.335, 11.647], [5.425, 6.181, 11.582], [5.25, 0.486, 12.486], [1.434, 0.443, 12.462], [7.344, 4.665, 12.59], [3.19, 4.71, 12.609], [5.256, 3.003, 13.364], [1.08, 2.91, 13.368], [3.223, 7.168, 13.431], [7.316, 7.119, 13.451], [1.101, 5.488, 14.194], [5.241, 5.51, 14.206], [7.251, 1.359, 14.184], [3.33, 1.388, 14.285], [7.346, 3.851, 15.092], [3.177, 3.865, 15.094], [1.103, 8.022, 15.076], [5.284, 8.004, 15.114], [7.364, 6.382, 16.027], [3.198, 6.392, 15.983], [1.118, 2.216, 15.975], [5.277, 2.231, 15.958], [7.352, 0.588, 16.833], [3.196, 0.581, 16.841], [1.136, 4.743, 16.828], [5.265, 4.731, 16.846], [7.388, 3.107, 17.721], [3.156, 3.096, 17.717], [1.108, 7.25, 17.713], [5.276, 7.252, 17.718], [7.345, 5.606, 18.6], [3.195, 5.6, 18.58], [1.115, 1.447, 18.575], [5.28, 1.458, 18.568], [7.349, 8.108, 19.432], [3.2, 8.102, 19.421], [1.116, 3.961, 19.422], [5.269, 3.96, 19.436], [7.353, 2.33, 20.311], [3.196, 2.324, 20.311], [1.098, 6.472, 20.347], [5.274, 6.477, 20.325]]}}], "notes_on_the_results": {"notes": ["the chemical potentials given are in the middle of the range that the two crystals allow; the search could add or remove atoms at those, as if from a reservoir, and the interface energy includes what that gained; had the two crystals been their only source, with pure elements left over, the same cells would give about 1.7 J/m², or less if those elements reacted in turn", "at electron barriers under 0.17 eV the Fermi level is inside r²SCAN's own conduction band, whose electrons may hold the barrier up", "the calculated gap is 0.2 to 0.4 eV narrower than the measured one"]}, "run_times": ["structure search with the learned potential PET-MAD, 6 runs (129 to 205 atoms): 437 to 1,052 s each on 16 vCPUs (AMD EPYC, Intel Xeon).", "r²SCAN relaxation in our DFT code (205 atoms): 210 s on 60 vCPUs (AMD EPYC).", "r²SCAN single point in our DFT code (205 atoms): 471 s on 60 vCPUs (AMD EPYC).", "r²SCAN relaxation in our DFT code, 2 runs (129 to 135 atoms): 314 to 521 s each on 16 vCPUs (AMD EPYC).", "r²SCAN single point in our DFT code, 2 runs (129 to 135 atoms): 149 to 245 s each on 16 vCPUs (AMD EPYC)."]}